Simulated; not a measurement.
{"formula": "C10H8CuN2O6PV", "space_group": "P-1", "property": "orbital make-up of the electronic states", "method": {"name": "r²SCAN+rVV10, with Löwdin's projections of the states", "program": "our DFT code", "known_error": "In our tests on 61 crystals, our DFT code and VASP agreed within 0.05 eV on a centre and 1 point on a share nine times in ten, but another choice of orbitals often changes a share by 10 to 60% of itself, and typically moves a centre by 0.1 eV, or by 0.3 for an early metal's d and 0.7 for a metal's p."}, "notes": ["Our DFT code projects the states on free atoms' orbitals, made orthogonal by Löwdin's method, and our own script averages over energy, so counts and shares are approximate.", "A shell's centre is the mean energy of the middle 80% of its filled states, over all its element's atoms, and its marks are the means around their 10% and 90% points. Its count includes its share of the bonds, so a formally empty shell has one too.", "Energies are from the valence-band top, and states are counted down to −12 eV. A shell may have gaps between its marks, so its centre is a mean and needn't be a level. Weight in a distant band can pull a mark far out, and the centre too.", "The shares of the highest filled and the lowest empty state are means over any states that are degenerate with them. Those within 0.3 eV can differ, since a flatter band nearby can outweigh that state.", "The rest of the states lies in shells that aren't named, such as most elements' outer s, or in no orbital, as between the atoms. Most metals' empty p shells aren't projected on, so their neighbours' counts and shares take in part of that weight.", "The remaining notes are on the crystal's structure and ground state.", "r²SCAN binds monovalent Cu in oxides too weakly against divalent Cu and the metal, by about 0.1 eV for each Cu atom in our test against measurement. So it makes Cu₂O unstable against CuO and Cu, though the real one is stable.", "Without a U, the gap in r²SCAN+rVV10 of a compound with moments on an open d shell can be several times too narrow.", "r²SCAN+rVV10 can choose the wrong magnetic order, or give one to a crystal that really has none."], "caution": "Some of these results are doubtful; see the notes after them.", "structure": {"cell": {"a": 5.485, "b": 10.099, "c": 11.574, "alpha": 73.31, "beta": 80.01, "gamma": 87.45}, "sites": [["N", "2i", 0.0774, 0.2638, 0.157], ["N", "2i", 0.4039, 0.188, 0.2991], ["H", "2i", 0.0837, 0.4931, 0.6975], ["H", "2i", 0.0803, 0.7759, 0.978], ["H", "2i", 0.1533, 0.4278, 0.4338], ["H", "2i", 0.2565, 0.8575, 0.4783], ["H", "2i", 0.3094, 0.9439, 0.6563], ["H", "2i", 0.3828, 0.4376, 0.842], ["H", "2i", 0.386, 0.5869, 0.9848], ["H", "2i", 0.468, 0.3309, 0.5662], ["Cu", "2i", 0.3315, 0.1187, 0.1656], ["V", "2i", 0.1357, 0.8001, 0.247], ["C", "2i", 0.076, 0.3379, 0.2374], ["C", "2i", 0.0868, 0.7095, 0.9192], ["C", "2i", 0.0883, 0.5534, 0.7609], ["C", "2i", 0.2556, 0.523, 0.8422], ["C", "2i", 0.2567, 0.6035, 0.9212], ["C", "2i", 0.2551, 0.2913, 0.3211], ["C", "2i", 0.2733, 0.3452, 0.417], ["C", "2i", 0.3962, 0.8137, 0.534], ["C", "2i", 0.4249, 0.863, 0.6314], ["C", "2i", 0.4492, 0.2909, 0.4907], ["P", "2i", 0.3273, 0.109, 0.8907], ["O", "2i", 0.1263, 0.2069, 0.8299], ["O", "2i", 0.1225, 0.9361, 0.2967], ["O", "2i", 0.1222, 0.6635, 0.3623], ["O", "2i", 0.2459, 0.0696, 0.0279], ["O", "2i", 0.3661, 0.9878, 0.8372], ["O", "2i", 0.4355, 0.7962, 0.1466]], "relaxed_in": "r²SCAN+rVV10", "starting_structure": "a measured one from the Crystallography Open Database"}, "values": {"filled_shells": {"N 2p": {"electrons_per_atom": 3.5, "centre_eV": -5.02, "lower_mark_eV": -9.5, "upper_mark_eV": -1.7}, "H 1s": {"electrons_per_atom": 0.7, "centre_eV": -6.13, "lower_mark_eV": -10.1, "upper_mark_eV": -3.5}, "Cu 3d": {"electrons_per_atom": 9.2, "centre_eV": -2.04, "lower_mark_eV": -4.5, "upper_mark_eV": -0.5}, "V 3d": {"electrons_per_atom": 3.0, "centre_eV": -3.63, "lower_mark_eV": -6.0, "upper_mark_eV": -2.1}, "C 2p": {"electrons_per_atom": 2.7, "centre_eV": -5.23, "lower_mark_eV": -9.7, "upper_mark_eV": -1.7}, "P 3p": {"electrons_per_atom": 1.0, "centre_eV": -5.97, "lower_mark_eV": -6.9, "upper_mark_eV": -2.7}, "O 2p": {"electrons_per_atom": 4.9, "centre_eV": -3.3, "lower_mark_eV": -6.8, "upper_mark_eV": -1.2}}, "shares_within_0.3_eV_of_the_valence_band_top_percent": {"Cu 3d": 39, "O 2p": 28, "N 2p": 18, "C 2p": 5, "H 1s": 1, "V 3d": 1, "P 3p": 1, "the rest": 8}, "shares_within_0.3_eV_of_the_conduction_band_bottom_percent": {"Cu 3d": 60, "N 2p": 14, "O 2p": 13, "C 2p": 2, "H 1s": 1, "P 3p": 1, "the rest": 9}, "shares_of_the_highest_filled_state_percent": {"Cu 3d": 33, "O 2p": 29, "N 2p": 22, "C 2p": 5, "H 1s": 2, "P 3p": 1, "the rest": 9}, "shares_of_the_lowest_empty_state_percent": {"Cu 3d": 60, "N 2p": 14, "O 2p": 12, "C 2p": 2, "H 1s": 1, "P 3p": 1, "V 3d": 1, "the rest": 10}}, "ground_state": {"method": "r²SCAN+rVV10", "program": "our DFT code", "energy_above_hull_meV_per_atom": 204, "magnetic_order": "antiferromagnetic"}, "notes_on_the_results": {"notes": ["What a shell has below the lowest energy that is counted, as in the 2s bands of N, O and F, is left out, so its count can be short. That limit may run through a band here, so the marks and centres of H 1s may depend on it."]}, "run_times": {"this_property": ["Our DFT code, r²SCAN+rVV10 single point with density of states (58 atoms, 45 k-points, 300-point k-mesh for the density of states, spin-polarised): 24 min on 16 vCPUs (AMD EPYC)."]}}